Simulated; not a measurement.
{"formula": "AgAuCr2Se4", "space_group": "P-6m2", "property": "lattice thermal conductivity", "of": {"temperature_K": 300}, "method": {"name": "harmonic phonons by finite displacements in r²SCAN", "program": "Our DFT code for the forces and phonopy 4.13 for the interpolation, with our own scripts for the force constants and sums", "known_error": "In our tests of r²SCAN, 11 of 136 crystals with a measured structure had an imaginary mode, and in 7 crystals whose lowest mode was at 20i to 73i cm⁻¹, VASP's lay within 9 cm⁻¹ of it."}, "notes": ["The values leave out spin–orbit coupling.", "The remaining notes are on the crystal's structure and ground state.", "With spin–orbit coupling a gap in r²SCAN is usually too narrow, so it needn't be nearer the real one than the gap without.", "r²SCAN can choose the wrong magnetic order, or give one to a crystal that really has none."], "caution": "Some of these results are doubtful; see the notes after them.", "values": {"conductivity_W_per_m_K": null}, "structure": {"cell": {"a": 3.72, "c": 15.119}, "sites": [["Ag", "1a", 0, 0, 0], ["Au", "1d", "1/3", "2/3", 0.5], ["Cr", "2i", "2/3", "1/3", 0.2526], ["Se", "2g", 0, 0, 0.1638], ["Se", "2h", "1/3", "2/3", 0.3403]], "relaxed_in": "r²SCAN", "starting_structure": "a calculated one from the Open Quantum Materials Database"}, "ground_state": {"method": "r²SCAN", "program": "our DFT code", "energy_above_hull_meV_per_atom": 10, "magnetic_order": "antiferromagnetic"}, "notes_on_the_results": {"notes": ["No conductivity was calculated, since the Boltzmann equation needs every phonon to be real.", "There are imaginary modes at 2 of the 4 wavevectors that were calculated. The lowest calculated mode is 23i cm⁻¹ at M. It has 92% of its kinetic energy on Ag, and moves the atoms mostly perpendicular to c. Ag moves furthest. So the crystal would probably distort at 0 K, unless zero-point motion prevents it. Heat can make such a structure stable, which harmonic phonons can't show.", "The remaining notes are on the crystal's structure and ground state.", "Without a U, the gap in r²SCAN of a compound with moments on an open d shell can be several times too narrow."]}, "run_times": {"this_property": ["Our DFT code, r²SCAN single point, 31 runs (spin-polarised): from 24 s (8 atoms, 576 k-points) to 3.4 min (16 atoms, 288 k-points) on 16 vCPUs (AMD EPYC), summing to 55 min.", "Our DFT code, PBEsol+U single point, 10 runs (8 atoms, spin-polarised): from 8 s (50 k-points, light settings) to 29 s (400 k-points) on 4 vCPUs (AMD EPYC), summing to 2.8 min.", "Our DFT code, PBEsol+U search for the lowest filling of the orbitals, 2 runs (8 atoms, 16 k-points, spin-polarised, light settings): 5 to 6 s each on 4 vCPUs (AMD EPYC).", "Our DFT code, PBEsol+U relaxation (8 atoms, 128 k-points, spin-polarised, 5 steps): 26 s on 4 vCPUs (AMD EPYC).", "Our DFT code, PBEsol+U single point with band energies (8 atoms, 300 k-points, bands at 96 k-points, spin-polarised): 17 s on 16 vCPUs (AMD EPYC).", "Our DFT code, PBEsol+U single point with band energies, 2 runs (8 atoms, 300 k-points, spin-polarised): 35 s (bands at 60 k-points) and 38 s (bands at 63 k-points) on 4 vCPUs (AMD EPYC).", "Our DFT code, PBEsol+U DFPT permittivity and Born charges with their ground state (8 atoms, 243 k-points, further k-points of its own for the field's response, spin-polarised): 81 s on 16 vCPUs (AMD EPYC).", "phonopy, phonon spectrum and thermal properties from given force constants (8 atoms): 2 s on 4 vCPUs (Intel Xeon).", "phonopy, phonon density of states from given force constants (8 atoms): 1 s on 4 vCPUs (Intel Xeon).", "Together these used 15 vCPU-hours."]}}